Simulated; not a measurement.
{"formula": "SrC2", "space_group": "I4/mmm", "property": "relaxed structure and ground state", "method": {"name": "r²SCAN-L", "program": "VASP 6.6.1", "in_general": "The crystal is relaxed with density functional theory in VASP, a plane-wave PAW code, using r²SCAN-L, a meta-GGA functional that takes the density's Laplacian in place of the orbitals' kinetic energy, with spin. DFT starts from a learned potential's guess (PET-MAD or PET-OMat) where that lies near the starting structure, and from the starting structure too where the guess goes far. A few collinear magnetic orders are tried wherever a moment survives, and the relaxation keeps the starting symmetry unless such an order lowers it. All this is at 0 K, for perfectly ordered crystals, without zero-point energy, spin–orbit coupling, a Hubbard U or long-range dispersion forces. VASP gives the energies, forces and stresses, and our own optimiser moves the atoms and the cell, with the stress corrected for the finite cutoff. With moments it converges badly in VASP at these settings. In our tests on 16 small magnets a tenth of its runs failed, and only four crystals had a result after four or more hours on 16 CPUs. Four elements that it doesn't take here converged in it to energies that seem too low by over 0.1 eV per atom, and a compound could do the same.", "caveats": ["In our tests this functional took one or more elements, which it isn't run on, to energies that seem too low by over 0.1 eV per atom. A compound could do the same."]}, "structure": {"cell": {"a": 4.079, "c": 6.776}, "sites": [["Sr", "2a", 0, 0, 0], ["C", "4e", 0, 0, 0.4073]], "relaxed_in": "r²SCAN-L", "starting_structure": "a calculated one from the Materials Project", "before_relaxation": {"space_group": "I4/mmm", "cell": {"a": 4.098, "c": 6.813}, "sites": [["Sr", "2a", 0, 0, 0], ["C", "4e", 0, 0, 0.4079]]}}, "values": {"volume_Å3_per_atom": 18.79, "density_g_per_cm3": 3.29, "formation_energy_eV_per_atom": -0.154, "band_gap_eV": 1.82, "least_direct_gap_eV": 2.58, "magnetic_order": "none"}, "notes_on_the_results": {"notes": ["Relaxed SrC₂: space group I4/mmm, 3 atoms in the primitive cell, 18.79 Å³ per atom, 3.29 g/cm³", "Neighbours: Sr has 10 C (2 at 2.76 and 8 at 2.95 Å). C has 1 C at 1.26 Å and 5 Sr (1 at 2.76 and 4 at 2.95 Å).", "Formation energy: −0.154 eV per atom, from fcc Sr (space group Fm-3m) and graphite (space group P6_3/mmc).", "Magnetism: no moments survive from a start with parallel spins.", "Band gap (r²SCAN-L): 1.82 eV, indirect, from a point near k = (0.03, 0, 0.81) to the zone-boundary point k = (0.5, 0.5, 0). The least direct gap is 2.58 eV, at the zone-boundary point k = (0.5, 0.5, 0). Here k is in the reciprocal axes of the conventional cell."]}, "run_times": {"this_calculation": ["VASP, r²SCAN-L single point, 2 runs (3 atoms): 64 s (75 k-points, spin-polarised, light settings) and 6.4 min (400 k-points) on 4 vCPUs (AMD EPYC).", "The learned potential PET-OMat, finite-difference Hessian to precondition DFT's relaxation (3 atoms): 11 s on 4 vCPUs (AMD EPYC).", "VASP, r²SCAN-L relaxation (3 atoms, 75 k-points, 4 steps): 1.7 min on 4 vCPUs (AMD EPYC).", "VASP, r²SCAN-L single point with band energies (3 atoms, 200 k-points, bands at 122 k-points): 1.8 min on 4 vCPUs (Intel Xeon).", "Together these used 44 vCPU-minutes."]}}